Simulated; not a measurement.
{"formula": "Mg2MnN2", "space_group": "C2/m", "property": "electric field gradients and quadrupole couplings", "method": {"name": "r²SCAN", "program": "dft", "known_error": "In our tests on 74 crystals, none a known magnet or with a U, 83 quadrupole couplings lay typically 10% from the measured ones, but small ones can be far off, and in four salts with nearly degenerate d orbitals Fe's Mössbauer splittings were mostly 1.6 to 3 times too large."}, "notes": ["The gradients are for atoms at rest. Vzz is the tensor's principal value of largest size. A coupling is the size of eQVzz/h, for the isotope's tabulated quadrupole moment Q (Stone, IAEA, INDC(NDS)-0833, 2021). A site's number counts its element's sites in the structure's order.", "The gradients are those of the magnetic state, whose order, uneven filling of the orbitals or slight distortion can give a site a gradient or an asymmetry that the structure's symmetry forbids. Where it makes a site's atoms differ, the largest is given. An NQR line leaves out the hyperfine field of that order, which would split it.", "The remaining notes are on the crystal's structure and ground state.", "r²SCAN can choose the wrong magnetic order, or give one to a crystal that really has none."], "caution": "Some of these results are doubtful; see the notes after them.", "structure": {"cell": {"a": 9.769, "b": 4.241, "c": 6.203, "beta": 112.93}, "sites": [["Mg", "4i", 0.0114, 0, 0.2287], ["Mg", "4i", 0.3319, 0, 0.9286], ["Mn", "4i", 0.3487, 0, 0.4002], ["N", "4i", 0.1791, 0, 0.1064], ["N", "4i", 0.4972, 0, 0.7206]], "relaxed_in": "r²SCAN", "starting_structure": "a calculated one from the Materials Project"}, "values": {"sites": {"Mg1": {"Vzz_1e21_V_per_m2": 1.48, "asymmetry": 0.62, "isotope": "25Mg", "quadrupole_coupling_size_MHz": 7.13, "highest_NQR_line_MHz": 2.01}, "Mg2": {"Vzz_1e21_V_per_m2": -2.4, "asymmetry": 0.42, "isotope": "25Mg", "quadrupole_coupling_size_MHz": 11.5, "highest_NQR_line_MHz": 3.35}, "Mn": {"Vzz_1e21_V_per_m2": -12.8, "asymmetry": 0.41, "Vzz_axis": "towards a neighbouring N", "isotope": "55Mn", "quadrupole_coupling_size_MHz": 102, "highest_NQR_line_MHz": 29.7}, "N1": {"Vzz_1e21_V_per_m2": 1.42, "asymmetry": 0.71, "isotope": "14N", "quadrupole_coupling_size_MHz": 0.703, "highest_NQR_line_MHz": 0.652}, "N2": {"Vzz_1e21_V_per_m2": -1.66, "asymmetry": 0.81, "isotope": "14N", "quadrupole_coupling_size_MHz": 0.819, "highest_NQR_line_MHz": 0.779}}}, "ground_state": {"method": "r²SCAN", "program": "dft", "energy_above_hull_meV_per_atom": 64, "magnetic_order": "antiferromagnetic"}, "notes_on_the_results": {"notes": ["By Löwdin's projections, Mn's d orbitals hold 5.48 electrons, and dxy + dx²−y² − (dxz + dyz)/2 − dz² is +0.10, with z along the axis of Vzz. These counts move charge from anions to cations, so they compare only between sites with like neighbours, and to about 0.03 electron. A positive imbalance makes Vzz more positive, but uneven p orbitals, which aren't counted, often outweigh it.", "Where the asymmetry is near 1, Vzz's sign and axis say little.", "The remaining notes are on the crystal's structure and ground state.", "Without a U, the gap in r²SCAN of a compound with moments on an open d shell can be several times too narrow."]}, "run_times": {"this_property": ["r²SCAN single point with electric field gradients (10 atoms, 324 k-points, spin-polarised): 26 s on 16 vCPUs (AMD EPYC).", "r²SCAN single point (10 atoms, 324 k-points, spin-polarised): 31 s on 16 vCPUs (AMD EPYC).", "Together these used 15 vCPU-minutes."]}}